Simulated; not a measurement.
{"formula": "CuNi2(PO4)2", "space_group": "P-1", "property": "magnetic ordering temperature, exchange couplings and magnons", "method": {"name": "r²SCAN+U (U = 3 eV on Cu and 2.4 eV on Ni) fit to collinear orders' energies, with a classical Monte Carlo", "program": "The DFT code and UppASD 6.0.2", "known_error": "On oxides and fluorides with a U it was mostly too low, and came within a quarter of the measured ordering temperature for 7 of 9 in our first test but only 1 of 11 in a second, where it gave 0.1 to 2 times the measured one, and it was far too high for a ferromagnetic iodide."}, "notes": ["These values belong to the calculated collinear order, which may well not be the real one, and another order would have others.", "The couplings are from the energies of collinear orders, with the relaxed crystal held. 51 runs were made, in cells of up to 26 atoms. The k-meshes have 32 to 75 points.", "Without a U, this fit gave KCuF₃ five times its measured temperature, so with spins on Cu its temperatures may be far too high.", "The model leaves out anisotropy, which can hold a collinear order against a small gain.", "The Curie–Weiss temperature is much rougher than an ordering temperature, and can have the wrong sign where couplings compete.", "A coupling's neighbours are the number of such pairs that an atom of its first site has, on average.", "With a U the couplings and magnons may still be too strong. Classical spins order too low, which can hide that in the temperature.", "The remaining notes are on the crystal's structure and ground state.", "In our tests on ten oxides and oxychlorides of divalent Cu, the gap in r²SCAN with a U missed measured ones by 0.4 eV on average, and was from 1.0 too narrow to 0.4 too wide.", "r²SCAN+U can choose the wrong magnetic order, or give one to a crystal that really has none.", "Where Cu is beyond divalent, the gap and the moments can be false: r²SCAN with a U gave both to LaCuO₃, whose films are paramagnetic metals (Wang et al., arXiv:2504.07369, 2025)."], "caution": "Some of these results are doubtful; see the notes after them.", "values": {"neel_temperature_K": null, "mean_field_temperature_K": null, "curie_weiss_temperature_K": -35, "model_keeps_the_order": false, "magnon_bandwidth_meV": null, "mean_spins_with_what_they_induce_μB": {"Cu": 1.0, "Ni": 2.0}, "chief_couplings": [{"pair": "Ni–Ni", "distance_Å": 3.11, "neighbours": 1, "spins": "opposed", "J_meV": 0.86}, {"pair": "Ni–Ni", "distance_Å": 4.41, "neighbours": 1, "spins": "parallel", "J_meV": -0.06}, {"pair": "Ni–Ni", "distance_Å": 4.41, "neighbours": 1, "spins": "opposed", "J_meV": 0.01}, {"pair": "Ni–Ni", "distance_Å": 4.73, "neighbours": 1, "spins": "parallel", "J_meV": 0.1}, {"pair": "Ni–Ni", "distance_Å": 4.76, "neighbours": 2, "spins": "parallel", "J_meV": -0.96}, {"pair": "Ni–Ni", "distance_Å": 5.07, "neighbours": 1, "spins": "opposed", "J_meV": -0.61}, {"pair": "Ni–Ni", "distance_Å": 5.19, "neighbours": 1, "spins": "parallel", "J_meV": -0.21}, {"pair": "Ni–Ni", "distance_Å": 5.3, "neighbours": 2, "spins": "parallel", "J_meV": -0.02}, {"pair": "Ni–Ni", "distance_Å": 6.38, "neighbours": 2, "spins": "opposed", "J_meV": -0.58}, {"pair": "Ni–Ni", "distance_Å": 6.53, "neighbours": 1, "spins": "parallel", "J_meV": -0.02}, {"pair": "Cu–Ni", "distance_Å": 3.27, "neighbours": 2, "spins": "opposed", "J_meV": -1.65}, {"pair": "Cu–Ni", "distance_Å": 3.62, "neighbours": 2, "spins": "opposed", "J_meV": -1.57}, {"pair": "Cu–Ni", "distance_Å": 3.76, "neighbours": 2, "spins": "opposed", "J_meV": -0.04}, {"pair": "Cu–Ni", "distance_Å": 4.55, "neighbours": 2, "spins": "parallel", "J_meV": 0.02}, {"pair": "Cu–Ni", "distance_Å": 5.94, "neighbours": 2, "spins": "opposed", "J_meV": -3.91}, {"pair": "Cu–Ni", "distance_Å": 6.61, "neighbours": 2, "spins": "parallel", "J_meV": -0.01}, {"pair": "Cu–Cu", "distance_Å": 4.76, "neighbours": 2, "spins": "parallel", "J_meV": 0.47}, {"pair": "Cu–Cu", "distance_Å": 5.3, "neighbours": 2, "spins": "parallel", "J_meV": -0.12}]}, "structure": {"cell": {"a": 4.765, "b": 5.3, "c": 6.377, "alpha": 72.29, "beta": 86.82, "gamma": 68.22}, "sites": [["Cu", "1a", 0, 0, 0], ["Ni", "2i", 0.2995, 0.2462, 0.302], ["P", "2i", 0.3585, 0.3583, 0.774], ["O", "2i", 0.1446, 0.6632, 0.6694], ["O", "2i", 0.2415, 0.2216, -0.0043], ["O", "2i", 0.3248, 0.6422, 0.1745], ["O", "2i", 0.3945, 0.1672, 0.6257]], "relaxed_in": "r²SCAN+U (U = 3 eV on Cu and 2.4 eV on Ni)", "starting_structure": "a calculated one from the Open Quantum Materials Database"}, "ground_state": {"method": "r²SCAN+U", "program": "dft", "energy_above_hull_meV_per_atom": 14, "magnetic_order": "antiferromagnetic"}, "notes_on_the_results": {"notes": ["They are fitted to E = −Σ J e·e over pairs of unit vectors, so a positive J favours parallel spins. There are 28 couplings, out to 7.5 Å, which take in those of longer bonds. Of the couplings, 10 are too small to tell from none, and taken as none. The fit has no separate term for 7 bonds within that reach, the shortest at 6.02 Å, so their couplings are either missing or taken in by others. The fit misses the energies by 0.01 meV per spin, where those energies span 10 meV per spin.", "All of one atom's couplings add up to: Cu +15.1, Ni +5.91 meV. In such a sum each counts as positive where it favours this order. In the model, parallel spins lie 10 meV per spin above this order, with the structure held.", "Cooled in UppASD, the model ends in a spiral or canted state, 0.19 meV per spin below this order. That gain is 4.1% of the cooled state's energy. In that state the Ni–Ni pairs at 3.11 Å that are opposed in this order have a mean cosine of +0.55, and the Cu–Ni pairs at 3.62 Å that are opposed in this order have a mean cosine of −0.55.", "In a classical Monte Carlo (UppASD) the cooled state orders at 17 K, against 38 K in mean field. Since that state isn't the collinear order that was calculated, neither of its temperatures is given as a value.", "With the same couplings, quantum spins that all had one S would have mean-field and Curie–Weiss temperatures (S + 1)/S times as large as these classical ones. But the model's moments differ in size, and if the real spins do too, no such factor holds.", "The remaining notes are on the crystal's structure and ground state.", "The crystal lies 14 meV per atom above another structure of this formula, one from the Materials Project in space group P2_1/c."]}, "run_times": {"this_property": ["r²SCAN+U single point, 48 runs (26 atoms, spin-polarised): from 11 s (40 k-points) to 30 s (36 k-points) on 16 vCPUs (AMD EPYC), summing to 14 min.", "r²SCAN+U single point, 3 runs (13 atoms, 75 k-points, spin-polarised): 17 to 34 s each on 4 vCPUs (AMD EPYC), summing to 70 s.", "UppASD, classical Heisenberg Monte Carlo temperature scan with the model's ground state (6 spins and 54 couplings per cell, supercells of some thousands of spins): 77 s on 16 vCPUs (AMD EPYC).", "Together these used 4.0 vCPU-hours."]}}